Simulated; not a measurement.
{"formula": "Rb3CuCd2F9", "space_group": "C2/m", "property": "altermagnetism and spin splitting", "method": {"name": "r²SCAN+U (U = 3 eV on Cu)", "program": "dft", "known_error": "Its classing of a given order agreed with a second analysis for all 137 antiferromagnets in our tests, so it is as sure as the calculated order and structure."}, "notes": ["These values belong to the calculated collinear order, which may well not be the real one, and another order would have others.", "In the calculated order, spins are opposed in all of the Cu–Cu pairs at 6.06 Å and in none at 6.13 Å. The real crystal's pattern can be another.", "The remaining notes are on the crystal's structure and ground state.", "In our tests on five chlorides and bromides, the gap in r²SCAN with a U was up to 1.5 eV too narrow. We have tested no fluoride, whose gap may be several eV too narrow.", "r²SCAN+U can choose the wrong magnetic order, or give one to a crystal that really has none.", "With a U, an order of the d orbitals can distort a crystal far more than it really does."], "structure": {"cell": {"a": 10.458, "b": 6.125, "c": 7.459, "beta": 91.36}, "sites": [["Rb", "2a", 0, 0, 0], ["Rb", "4i", 0.3367, 0, 0.3326], ["Cu", "2c", 0, 0, 0.5], ["Cd", "4i", 0.3301, 0, 0.821], ["F", "2b", 0, 0.5, 0], ["F", "4e", 0.25, 0.25, 0], ["F", "4i", 0.145, 0, 0.6594], ["F", "8j", 0.0872, 0.2422, 0.3461]], "relaxed_in": "r²SCAN+U (U = 3 eV on Cu)", "starting_structure": "a calculated one from the Alexandria database"}, "values": {"is_altermagnet": false, "largest_spin_moment_within_a_sphere_μB": 0.81}, "ground_state": {"method": "r²SCAN+U", "program": "dft", "energy_above_hull_meV_per_atom": 7, "magnetic_order": "antiferromagnetic"}, "notes_on_the_results": {"notes": ["It isn't an altermagnet, since a translation takes one spin's atoms to the other's, which makes the two spins' bands the same at every k-point. None of the orders that were searched is one.", "The remaining notes are on the crystal's structure and ground state.", "The crystal's relaxation began in space group P-3m1 with 15 atoms in the primitive cell, and didn't keep that symmetry."]}}